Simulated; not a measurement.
{"formula": "Co3Ni5", "space_group": "Cmmm", "property": "relaxed structure and formation energy", "method": {"name": "r²SCAN", "program": "dft", "known_error": "On magnetic metals in our tests, it missed measured formation enthalpies by 0.08 eV per atom and volumes by 2% on average. Its competing phases and elements may have used any of our builds. Put on one zero, their energies agreed within 0.13 meV per atom in nine of ten, but about one magnetic run in fifty ended in another state."}, "notes": ["A learned potential took the relaxation's first steps, and DFT finished it. No distortion of lower symmetry was looked for, except any that an order of spins or orbitals brings, so the crystal may be unstable against one.", "The hull is built from a list of measured and predicted phases of these elements, in the same method. Most of those were relaxed by a learned potential and then loosely by DFT, which in a few left the potential's cell as it was.", "In our tests the cohesive energies of 22 transition metals missed by 0.4 eV per atom on average, and a compound carries its elements' errors in proportion.", "The states at the Fermi level are averaged over about 0.1 eV.", "A label such as Co1 counts that element's sites, in the structure's order.", "The formation energy is relative to ferromagnetic fcc Co (lower in r²SCAN than its usual form) and ferromagnetic fcc Ni.", "r²SCAN puts the magnetic metals Cr, Fe and Co too low in energy beside many of their compounds, so one that has been made can seem unstable, most of all where that element is among its competing phases. In our tests, the formation energies of CoSb, Co₂P, Zr₂Co, HfCo₂, FeGe, FeSi and Cr₃Si lay about 0.1 to 0.2 eV per atom above measured ones, but those of Pt's alloys with Cr or Fe (CrPt₃, FePt, FePt₃ and Fe₃Pt) lay about as far below.", "r²SCAN can give a metal moments that are too large, or that the real one lacks, and can choose the wrong order."], "values": {"formation_energy_eV_per_atom": -0.001, "energy_above_hull_meV_per_atom": 17, "cohesive_energy_eV_per_atom": 4.68, "band_gap_eV": 0.0, "states_at_fermi_level_per_eV_per_atom": 0.8, "unenhanced_sommerfeld_coefficient_mJ_per_K2_per_mol_of_atoms": 1.88, "density_g_per_cm3": 9.19, "volume_Å3_per_atom": 10.62, "magnetic_order": "ferromagnetic", "kind_of_order_is_decided_in_this_method": true, "net_moment_μB_per_formula_unit": 9.31, "dimensions_of_bonding": 3, "is_polar": false, "nearest_neighbours_Å": {"Co–Co": 2.42, "Ni–Ni": 2.44, "Co–Ni": 2.46}, "neighbours": {"Co1": "4 Co at 2.42 Å and 8 Ni (4 at 2.48 and 4 at 2.50 Å) [cuboctahedron]", "Co2": "2 Co at 2.42 Å and 10 Ni at 2.46 to 2.49 Å [cuboctahedron]", "Ni1": "4 Co at 2.46 Å and 8 Ni (4 at 2.47 and 4 at 2.48 Å) [cuboctahedron]", "Ni2": "6 Ni (4 at 2.44 and 2 at 2.48 Å) and 6 Co (2 at 2.48 and 4 at 2.49 Å) [cuboctahedron]", "Ni3": "6 Ni (4 at 2.44 and 2 at 2.47 Å) and 6 Co (2 at 2.47, 2 at 2.48 and 2 at 2.50 Å) [cuboctahedron]"}, "lowest_mixture_of_other_formulas": [{"formula": "CoNi", "space_group": "Pmma", "share_of_atoms": 0.679, "formation_energy_eV_per_atom": -0.024, "structure_is_from": "our own calculations"}, {"formula": "CoNi8", "space_group": "I4/mmm", "share_of_atoms": 0.321, "formation_energy_eV_per_atom": -0.007, "structure_is_from": "Alexandria"}], "energy_above_that_mixture_meV_per_atom": 17}, "structure": {"cell": {"a": 6.875, "b": 7.142, "c": 3.462}, "sites": [["Co", "2a", 0, 0, 0], ["Co", "4h", 0.246, 0, 0.5], ["Ni", "2b", 0.5, 0, 0], ["Ni", "4e", 0.25, 0.25, 0], ["Ni", "4j", 0, 0.2527, 0.5]], "relaxed_in": "r²SCAN", "before_relaxation": {"source": "a calculated one from the Alexandria database", "space_group": "Cmmm", "cell": {"a": 6.998, "b": 7.111, "c": 3.507}, "sites": [["Co", "2a", 0, 0, 0], ["Co", "4h", 0.2478, 0, 0.5], ["Ni", "2b", 0.5, 0, 0], ["Ni", "4e", 0.25, 0.25, 0], ["Ni", "4j", 0, 0.2501, 0.5]]}}, "notes_on_the_results": {"notes": ["Another structure of this formula, one from Alexandria in space group P2/m, is level with the crystal, and has nearly the same volume."]}, "run_times": {"relaxation_and_ground_state": ["The learned potential PET-OMat, first guess at the structure, which DFT may not use (8 atoms): 9 s on 4 vCPUs (AMD EPYC).", "r²SCAN single point, 21 runs: from 13 s (8 atoms, 360 k-points, light settings) to 58 s (16 atoms, 180 k-points, spin-polarised, light settings) on 4 vCPUs (Intel Xeon), summing to 8.8 min.", "r²SCAN single point, 25 runs (spin-polarised): from 10 s to 72 s (both of those: 16 atoms, 192 k-points, light settings) on 16 vCPUs, summing to 13 min.", "r²SCAN relaxation, 5 runs (spin-polarised): from 12 s (8 atoms, 448 k-points, 2 steps) to 2.4 min (16 atoms, 224 k-points, 18 steps) on 16 vCPUs, summing to 3.8 min.", "r²SCAN single point with band energies (8 atoms, 1,000 k-points, bands at 418 k-points, spin-polarised): 39 s on 16 vCPUs (Intel Xeon).", "Together these used 5.3 vCPU-hours."]}}